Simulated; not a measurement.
{"formula": "GeI2", "space_group": "P-3m1", "property": "infrared spectrum", "method": {"name": "r²SCAN+rVV10, from the harmonic vibrations at Γ and the Born charges, with the response to a field in r²SCAN", "program": "dft", "known_error": "In our tests of r²SCAN on 200 measured infrared and Raman lines of 41 crystals, half of the frequencies were within 1.6% and nine in ten within 7%, soft ones worst, but no intensity was compared with a measurement."}, "notes": ["By symmetry, the optical modes are A1g + Eg, seen in Raman spectra alone; and A2u + Eu, seen in infrared spectra alone.", "The lines are at their harmonic, transverse frequencies. Stability away from Γ wasn't calculated. Intensities are areas, averaged over directions and for a mole of the formula as it's written. A relative one has the largest as 100, and is null where symmetry forbids the line. Brackets give the direction of the field that is absorbed. Only the main shares of the kinetic energy are given.", "The values leave out spin–orbit coupling.", "The remaining notes are on the crystal's structure and ground state.", "The gap of a halide in r²SCAN+rVV10 is typically 25 to 35% too narrow, by our tests.", "With spin–orbit coupling a gap in r²SCAN+rVV10 is usually too narrow, so it needn't be nearer the real one than the gap without."], "structure": {"cell": {"a": 4.223, "c": 6.895}, "sites": [["Ge", "1a", 0, 0, 0], ["I", "2d", "1/3", "2/3", 0.2534]], "relaxed_in": "r²SCAN+rVV10", "starting_structure": "a calculated one from the Materials Cloud three-dimensional crystals database, as copied in the data set Massive Atomic Diversity"}, "values": {"infrared_active_lines": 2, "strongest_line_cm-1": 60, "its_intensity_km_per_mol": 794, "total_intensity_km_per_mol": 845, "highest_polar_longitudinal_frequency_cm-1": 188, "lines": [{"frequency_cm-1": 60, "symmetry": "Eu (⊥ c)", "relative_intensity": 100, "raman_active": false, "kinetic_energy": "Ge 78%, I 22%"}, {"frequency_cm-1": 86, "symmetry": "Eg", "relative_intensity": null, "raman_active": true, "kinetic_energy": "I 100%"}, {"frequency_cm-1": 105, "symmetry": "A1g", "relative_intensity": null, "raman_active": true, "kinetic_energy": "I 100%"}, {"frequency_cm-1": 175, "symmetry": "A2u (∥ c)", "relative_intensity": 6, "raman_active": false, "kinetic_energy": "Ge 78%, I 22%"}]}, "ground_state": {"method": "r²SCAN+rVV10", "program": "dft", "energy_above_hull_meV_per_atom": 0, "magnetic_order": "none"}, "notes_on_the_results": {"notes": ["The Born charges, as means over directions and each element's atoms, are 3.77 for Ge and −1.88 for I. A line's dipole needn't follow from the mean Born charges, since their principal values run from 1.71 to 4.80 for Ge and from −2.40 to −0.85 for I."]}, "run_times": {"this_property": ["r²SCAN+rVV10 finite-difference Γ-point phonons with their ground state (3 atoms, 196 k-points): 16 s on 16 vCPUs (Intel Xeon).", "r²SCAN DFPT permittivity and Born charges with their ground state (3 atoms, 196 k-points, further k-points of its own for the field's response): 13 s on 4 vCPUs (AMD EPYC).", "Together these used 5.1 vCPU-minutes."]}}